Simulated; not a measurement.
{"formula": "Ca4In3", "space_group": "R-3", "property": "Bader charges", "method": {"name": "r²SCAN, with Bader's analysis of the density", "program": "our DFT code", "known_error": "In our tests on over 100 crystals, our DFT code's and VASP's mean charges of an element differed by 0.01 e in the median, and by about 0.3 e at most, in perchlorates, where our DFT code's match a calculation with all the electrons."}, "notes": ["Sites are numbered by element in the order of the structure's list, and are given only where an element's atoms differ by 0.05 e or more.", "A Bader charge is not an oxidation state: in a salt it's usually smaller, and in an alloy it also counts how the atoms share the space.", "Our own script averages the atoms' charges, and gives any maximum of the density on a bond between two like atoms of a non-metal or metalloid to those atoms.", "Electrons between the atoms, as in an electride, count as an atom's unless the density has a maximum there."], "values": {"mean_charges_e": {"Ca": 1.27, "In": -1.69}, "charges_of_unlike_sites_e": {"Ca1": 1.17, "Ca2": 1.22, "Ca3": 1.3}, "mean_basin_volumes_Å3": {"Ca": 16.5, "In": 46.9}}, "structure": {"cell": {"a": 14.635, "c": 6.688}, "sites": [["Ca", "3a", 0, 0, 0], ["Ca", "3b", 0, 0, 0.5], ["Ca", "18f", 0.0513, 0.2529, 0.1663], ["In", "18f", 0.0459, 0.2209, 0.6719]], "relaxed_in": "r²SCAN", "starting_structure": "a calculated one from the Alexandria database"}, "ground_state": {"method": "r²SCAN", "program": "our DFT code", "energy_above_hull_meV_per_atom": 24, "magnetic_order": "none"}, "run_times": {"this_property": ["Our DFT code, r²SCAN single point with Bader charges (14 atoms, 256 k-points): 16 s on 16 vCPUs (AMD EPYC)."]}}